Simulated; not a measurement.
{"formula": "Fe2MnAl", "space_group": "Immm", "property": "altermagnetism and spin splitting", "method": {"name": "r²SCAN", "program": "dft", "known_error": "Its classing of a given order agreed with a second analysis for all 137 antiferromagnets in our tests, so it is as sure as the calculated order and structure."}, "notes": ["The remaining notes are on the crystal's structure and ground state.", "r²SCAN puts the magnetic metals Cr, Fe and Co too low in energy beside many of their compounds, so one that has been made can seem unstable, most of all where that element is among its competing phases.", "r²SCAN can give a metal moments that are too large, or that the real one lacks, and can choose the wrong order."], "caution": "The crystal's structure or ground state is in some doubt; see the notes after the results.", "values": {"is_altermagnet": false, "largest_spin_moment_within_a_sphere_μB": 3.27}, "structure": {"cell": {"a": 3.276, "b": 3.941, "c": 7.814}, "sites": [["Fe", "4i", 0, 0, 0.2459], ["Mn", "2b", 0, 0.5, 0.5], ["Al", "2d", 0.5, 0, 0.5]], "relaxed_in": "r²SCAN", "starting_structure": "a calculated one from the Alexandria database"}, "ground_state": {"method": "r²SCAN", "program": "dft", "energy_above_hull_meV_per_atom": 75, "magnetic_order": "antiferromagnetic", "kind_of_order_is_decided_in_this_method": false}, "notes_on_the_results": {"notes": ["In the calculated order, spins are opposed in half of the Fe–Mn pairs at 2.53 Å and in none of the Fe–Fe pairs at 2.56 Å. The real crystal's pattern can be another.", "It isn't an altermagnet, since a translation takes one spin's atoms to the other's, which makes the two spins' bands the same at every k-point. None of the orders that were searched is one.", "The remaining notes are on the crystal's structure and ground state.", "Another structure of this formula, one from the Materials Project in space group F-43m, lies 61 meV per atom below the crystal.", "The magnetic order is undecided, since the lowest states are too close to rank with confidence.", "Against the structure on which the magnetic orders were first compared, the lowest one's relaxation strains the crystal by up to 3.4%."]}}